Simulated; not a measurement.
{"formula": "RbNa2Tl3I6", "space_group": "C2/m", "property": "Bader charges", "method": {"name": "r²SCAN+rVV10, with Bader's analysis of the density", "program": "our DFT code", "known_error": "In our tests on over 100 crystals, our DFT code's and VASP's mean charges of an element differed by 0.01 e in the median, and by about 0.3 e at most, in perchlorates, where our DFT code's match a calculation with all the electrons."}, "notes": ["A Bader charge is not an oxidation state: in a salt it's usually smaller, and in an alloy it also counts how the atoms share the space.", "Our own script averages the atoms' charges, and gives any maximum of the density on a bond between two like atoms of a non-metal or metalloid to those atoms.", "The values leave out spin–orbit coupling.", "The remaining notes are on the crystal's structure and ground state.", "Without spin–orbit coupling, the gap in r²SCAN+rVV10 of a halide of Tl or Pb is typically about 10% too narrow.", "With spin–orbit coupling a gap in r²SCAN+rVV10 is usually too narrow, so it needn't be nearer the real one than the gap without."], "values": {"mean_charges_e": {"Rb": 0.8, "Na": 0.87, "Tl": 0.59, "I": -0.72}, "mean_basin_volumes_Å3": {"Rb": 28.5, "Na": 10.8, "Tl": 34.3, "I": 54.7}}, "structure": {"cell": {"a": 21.048, "b": 4.812, "c": 9.777, "beta": 103.47}, "sites": [["Rb", "2a", 0, 0, 0], ["Na", "4i", 0.3277, 0, 0.6604], ["Tl", "2c", 0, 0, 0.5], ["Tl", "4i", 0.3383, 0, 0.171], ["I", "4i", 0.1721, 0, 0.5732], ["I", "4i", 0.1744, 0, 0.1058], ["I", "4i", 0.484, 0, 0.7347]], "relaxed_in": "r²SCAN+rVV10", "starting_structure": "a calculated one from the Alexandria database"}, "ground_state": {"method": "r²SCAN+rVV10", "program": "our DFT code", "energy_above_hull_meV_per_atom": 30, "magnetic_order": "none"}, "run_times": {"this_property": ["Our DFT code, r²SCAN+rVV10 single point with Bader charges (12 atoms, 96 k-points): 24 s on 16 vCPUs (Intel Xeon)."]}}